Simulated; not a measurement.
{"formula": "CoSi2", "space_group": "Fm-3m", "property": "dilute substitutional solute", "of": {"solute": "As"}, "method": {"name": "r²SCAN supercell, relaxed in a fixed cell and corrected for its strain", "program": "dft", "known_error": "In pure non-magnetic metals, plain r²SCAN missed 22 measured heats of solution by 0.13 eV on average and up to 0.5, 32 changes of volume by 0.6 Å³ and up to 3.8, with transition metals' the worst, and 18 bindings with a vacancy by 0.07 eV and up to 0.2, and all three heats at saturation were 0.3 to 0.7 eV too high; no compound was checked."}, "notes": ["One atom of As took the place of one of Si or Co in a supercell of 60 atoms that repeats every 9.9 Å, and the atoms were relaxed in the fixed cell. Each of two unlike sites was calculated.", "No site between the atoms was calculated. Each relaxation kept its starting symmetry, so a lower form with less would have been missed. Zero-point motion and the entropy of vibrations are left out."], "values": {"replaces": "Si", "heat_of_solution_from_its_element_eV": 0.49, "chemical_potential_of_the_replaced_atom_for_that_heat_from_its_element_eV": -0.25, "heat_of_solution_at_saturation_eV": 0.63, "change_of_volume_Å3_per_solute_atom": 2.8, "strongest_binding_with_a_neighbouring_vacancy_that_is_not_rare_at_that_chemical_potential_eV": 0.2, "that_vacancy_is_of": "Co"}, "structure": {"cell": {"a": 5.315}, "sites": [["Co", "4a", 0, 0, 0], ["Si", "8c", 0.25, 0.25, 0.25]], "relaxed_in": "r²SCAN", "starting_structure": "a measured one from the Crystallography Open Database"}, "ground_state": {"method": "r²SCAN", "program": "dft", "energy_above_hull_meV_per_atom": 0, "magnetic_order": "none"}, "notes_on_the_results": {"notes": ["Its heat of solution on Si is 0.49 eV, counted from black As (space group Cmce, not its usual form). That is for the growth of the host that favours the solute most, with a chemical potential, counted from the element at 0 K, of −0.25 eV for Si, in equilibrium with solid CoSi from the Materials Project. It would be 0.95 eV on Co, in the growth that favours each. So those differences aren't site preferences. In a growth in which the host is poorest in Si, the As prefers the site of Si to that of Co by 0.96 eV. In a growth in which the host is poorest in Co, the As prefers the site of Si to that of Co by 0.22 eV. At saturation the heat on Si is 0.63 eV, with chemical potentials, counted from the elements at 0 K, of −0.14 eV for As and −0.25 eV for Si, in equilibrium with solid CoSi from the Materials Project and solid CoAs₃ from the Materials Project. The higher that is, the less dissolves.", "Relaxing moves the nearest atoms: 4 Co by under 0.01 Å on average; 6 Si by 0.06 Å outwards on average. By the cell's stress and the host's bulk modulus, each atom of As would swell the crystal by 2.8 Å³, or 23% of a mean atom's volume. No moment was put on the solute.", "Its binding energy with a vacancy of Co at 2.30 Å is 0.20 eV, so they attract. There the As, which is on Si, moves 0.20 Å towards the empty site. With other neighbours it is 0.30 eV for Si at 2.66 Å. Each is counted from the solute and the vacancy in cells of their own, with every cell corrected for its strain. A lone vacancy takes 1.30 eV on Co and 2.09 eV on Si, in the growth for which the heat of solution is given. A kind that takes over 0.3 eV more than the cheapest is rare, and its binding doesn't count."]}, "run_times": {"this_property": ["Choice of a supercell: 4 s on 16 vCPUs (Intel Xeon).", "r²SCAN single point, 7 runs: from 14 s (3 atoms, 3,840 k-points) to 9.5 min (59 atoms, 192 k-points) on 4 vCPUs, summing to 16 min.", "r²SCAN single point, 8 runs: from 22 s (60 atoms, 3×3×3 k-mesh, spin-polarised) to 5.8 min (59 atoms, 192 k-points) on 16 vCPUs, summing to 18 min.", "r²SCAN relaxation in a fixed cell, 9 runs (3×3×3 k-mesh): from 15 s (60 atoms, 4 steps) to 66 s (59 atoms, 7 steps) on 16 vCPUs, summing to 6.4 min.", "r²SCAN relaxation in a fixed cell (59 atoms, 3×3×3 k-mesh, 4 steps): 3 s on one H100 GPU.", "r²SCAN relaxation in a fixed cell, 2 runs (60 atoms, 3×3×3 k-mesh): 65 s (5 steps) and 79 s (4 steps) on 4 vCPUs.", "Together these used 7.8 vCPU-hours and 3 s of an H100.", "Its runs, timed or not, include those on the perfect crystal, but not any shared ones behind its elements' energies and its competing phases."]}}